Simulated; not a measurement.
{"formula": "TlGdZnSe3", "space_group": "Cmcm", "property": "relaxed structure and formation energy", "method": {"name": "r²SCAN+rVV10", "program": "our DFT code"}, "notes": ["A learned potential took the relaxation's first steps, and DFT finished it. No distortion of lower symmetry was looked for, except any that an order of spins or orbitals brings, so the crystal may be unstable against one.", "The values with spin–orbit coupling rest on a further run, with no atom moved and the spins started along c. All the others leave it out. In our tests on six compounds, our DFT code and VASP differed by 0.01 eV per atom on average in the coupling's effect on the formation energy.", "The hull is built from a list of measured and predicted phases of these elements, in the same method. Most of those were relaxed by a learned potential and then loosely by DFT, which in a few left the potential's cell as it was.", "Without spin–orbit coupling, which lowers free atoms of Tl, Pb, Bi and Po, the cohesive energy is too high.", "A label such as Se1 counts that element's sites, in the structure's order.", "Our list of phases has no other structure of this formula, so none was compared.", "Its gap is called direct or indirect in the zone of the magnetic cell, which is twice as large as the crystal's primitive cell and folds its bands.", "The gap in r²SCAN+rVV10 is typically 20 to 30% too narrow, by our tests.", "With spin–orbit coupling a gap in r²SCAN+rVV10 is usually too narrow, so it needn't be nearer the real one than the gap without.", "r²SCAN+rVV10 can choose the wrong magnetic order, or give one to a crystal that really has none."], "caution": "Some of these results are doubtful; see the notes after them.", "values": {"formation_energy_eV_per_atom": -1.294, "energy_above_hull_meV_per_atom": 31, "cohesive_energy_eV_per_atom": 4.03, "band_gap_eV": 2.19, "gap_is_direct": false, "least_direct_gap_eV": 2.21, "density_g_per_cm3": 6.84, "volume_Å3_per_atom": 26.88, "magnetic_order": "antiferromagnetic", "kind_of_order_is_decided_in_this_method": true, "net_moment_μB_per_formula_unit": 0.0, "formation_energy_with_spin_orbit_eV_per_atom": -1.266, "band_gap_with_spin_orbit_eV": 2.08, "dimensions_of_bonding": 3, "is_polar": false, "nearest_neighbours_Å": {"Zn–Se": 2.43, "Gd–Se": 2.88, "Tl–Se": 3.34}, "neighbours": {"Tl": "8 Se (2 at 3.34, 4 at 3.36 and 2 at 3.82 Å) and 2 Zn at 3.67 Å [1 more Se at 4.54 Å]", "Gd": "6 Se (4 at 2.88 and 2 at 2.89 Å) [GdSe₆ octahedron]", "Zn": "4 Se (2 at 2.43 and 2 at 2.54 Å) [ZnSe₄ tetrahedron]", "Se1": "2 Zn at 2.54 Å (108° apart), 2 Gd at 2.89 Å and 2 Tl at 3.34 Å", "Se2": "1 Zn at 2.43 Å, 2 Gd at 2.88 Å and 3 Tl (2 at 3.36 and 1 at 3.82 Å)"}, "shortest_distances_of_other_pairs_Å": {"Gd–Zn": 3.47}, "lowest_mixture_of_other_formulas": [{"formula": "TlGdSe2", "space_group": "R-3m", "share_of_atoms": 0.667, "formation_energy_eV_per_atom": -1.573, "structure_is_from": "the Materials Project"}, {"formula": "ZnSe", "space_group": "F-43m", "share_of_atoms": 0.333, "formation_energy_eV_per_atom": -0.828, "structure_is_from": "the Materials Project"}], "energy_above_that_mixture_meV_per_atom": 31}, "structure": {"cell": {"a": 4.111, "b": 14.351, "c": 10.936}, "sites": [["Tl", "4c", 0, 0.2512, 0.25], ["Gd", "4a", 0, 0, 0], ["Zn", "4c", 0, 0.5392, 0.25], ["Se", "4c", 0, 0.9347, 0.25], ["Se", "8f", 0, 0.3679, 0.5642]], "relaxed_in": "r²SCAN+rVV10", "before_relaxation": {"source": "a calculated one from the Open Quantum Materials Database", "space_group": "Cmcm", "cell": {"a": 4.133, "b": 14.833, "c": 11.016}, "sites": [["Tl", "4c", 0, 0.2483, 0.25], ["Gd", "4a", 0, 0, 0], ["Zn", "4c", 0, 0.5365, 0.25], ["Se", "4c", 0, 0.9339, 0.25], ["Se", "8f", 0, 0.3714, 0.5646]]}}, "notes_on_the_results": {"notes": ["Through its 8 Se, Tl shares faces with 2 Tl, edges with 4 Tl, 6 Gd and 3 Zn, and corners with 4 Gd and 4 Zn. Through its 6 Se, Gd shares edges with 6 Tl, 2 Gd and 4 Zn, and corners with 4 Tl and 2 Gd (Gd–Se–Gd 142°). Through its 4 Se, Zn shares edges with 3 Tl and 4 Gd, and corners with 4 Tl and 2 Zn (Zn–Se–Zn 108°).", "The formation energy is relative to hcp Tl, ferromagnetic hcp Gd, hcp Zn and trigonal Se.", "Its band edges weren't searched for again with spin–orbit coupling, so its gap with that may be too wide."], "on_the_method": {"known_error": "On compounds with a large volume per atom in our tests, it missed measured formation enthalpies by 0.06 eV per atom and volumes by 1.7% on average. Its competing phases and elements may have used any of our builds. Put on one zero, their energies agreed within 0.13 meV per atom in nine of ten, but about one magnetic run in fifty ended in another state."}}, "run_times": {"relaxation_and_ground_state": ["The learned potential PET-OMat, first guess at the structure, which DFT may not use (12 atoms): 10 s on 4 vCPUs (Intel Xeon).", "Our DFT code, r²SCAN+rVV10 single point, 10 runs (spin-polarised): from 23 s (12 atoms, 24 k-points, light settings) to 54 s (12 atoms, 48 k-points) on 4 vCPUs (Intel Xeon), summing to 6.0 min.", "Our DFT code, r²SCAN+rVV10 single point, 3 runs (24 atoms, spin-polarised, light settings): from 7 s (12 k-points) to 25 s (24 k-points) on 16 vCPUs, summing to 43 s.", "Our DFT code, r²SCAN+rVV10 relaxation, 3 runs (spin-polarised): from 12 s (12 atoms, 144 k-points, 2 steps) to 57 s (24 atoms, 72 k-points, 2 steps) on 16 vCPUs, summing to 96 s.", "Our DFT code, r²SCAN+rVV10 single point with band energies, 5 runs (24 atoms, spin-polarised): from 26 s (12 k-points, bands at 14 k-points) to 89 s (72 k-points, bands at 69 k-points) on 16 vCPUs (Intel Xeon), summing to 4.8 min.", "Our DFT code, r²SCAN+rVV10+SOC single point with band energies (24 atoms, 12 k-points, bands at 14 k-points): 73 s on 16 vCPUs (Intel Xeon).", "Together these used 2.6 vCPU-hours."]}}